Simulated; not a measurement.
{"formula": "Y4MnOSe6", "space_group": "P6_3mc", "property": "lattice thermal conductivity", "of": {"temperature_K": 600}, "method": {"name": "the phonons' Boltzmann equation with three-phonon, four-phonon and isotope scattering but none by spins, and wave-like tunnelling between branches, on forces from r²SCAN", "program": "The DFT code, phono3py 4.13 and FourPhonon 1.3, with our own scripts for the force constants", "known_error": "In our tests near 300 K, some in PBEsol, crystals that were too anharmonic for this method or had imaginary modes came out at 0.3 to 4 times the measured value."}, "notes": ["The crystal is taken as perfectly ordered, and any mixing of its elements on one kind of site, as in a solid solution, would usually lower the conductivity, and greatly if their masses differ widely.", "An element's sites are numbered in the order in which the structure lists them.", "Wavevectors q are in the reciprocal axes of the conventional cell.", "The remaining notes are on the crystal's structure and ground state.", "r²SCAN can choose the wrong magnetic order, or give one to a crystal that really has none."], "caution": "Some of these results are doubtful; see the notes after them.", "values": {"conductivity_W_per_m_K": null}, "structure": {"cell": {"a": 9.405, "c": 6.833}, "sites": [["Y", "2b", "1/3", "2/3", 0], ["Y", "6c", 0.2026, 0.7974, 0.4498], ["Mn", "2a", 0, 0, 0.2888], ["O", "2b", "1/3", "2/3", 0.3309], ["Se", "6c", 0.1291, 0.8709, 0.0579], ["Se", "6c", 0.4664, 0.5336, 0.7351]], "relaxed_in": "r²SCAN", "starting_structure": "a guess, made by putting other elements into another crystal's structure, and relaxing or resizing it with learned potentials"}, "ground_state": {"method": "r²SCAN", "program": "dft", "energy_above_hull_meV_per_atom": 62, "magnetic_order": "antiferromagnetic"}, "notes_on_the_results": {"notes": ["The conductivity isn't settled, since at 600 K the calculated widths of its phonons are on average 14.6% of their frequencies, and we trust this perturbation theory only up to 8%. Without four-phonon scattering, whose calculated rates are unsure once they are so high, the mean width would be 9.7%. The fitted force constants give no imaginary phonon.", "The solution itself came to 0.51 W/(m K), as a mean over directions. That and the figures below may be far off, and count as no values. In our tests, crystals that were too anharmonic mostly came out at 0.4 to 0.9 times their measured conductivities, but CuI at 4 times. The force constants were fitted to the forces in 30 randomly displaced supercells, with Born charges found by perturbation theory with PBEsol+U, on the crystal as relaxed in that, with a U of 3.9 eV on Mn.", "By direction, the solution came to 0.48 W/(m K) in the plane of a and b, and 0.58 along c.", "The forces are those of the antiferromagnetic state that was calculated, at 0 K. Its spins then have less symmetry than the crystal, so the fit averages the force constants over their domains, and misses the harmonic forces by 0.9%. Heat that the spins carry is left out, and so is their scattering of phonons. That scattering would lower the lattice's part, above all where the spins are disordered. In our test at 300 K, MnF₂, MnO and MnTe, and NiO and Fe₂O₃ with a U, came out at 0.7 to 1.4 times their measured conductivities, but Cr₂O₃ at 3.4 times.", "The heat capacity is 1.87 MJ/(m³ K). In displacements as large as classical thermal motion's, the cubic forces are 25% of the harmonic ones. The strongest bonds set that figure, which says little of a loosely held atom. Over all the modes, most of which carry little heat, the phonons' widths are on average 14.6% of their frequencies, and would be 9.7% without four-phonon scattering. Four-phonon collisions make 32% of the scattering of those that carry the heat.", "Half of the heat is carried by phonons below 60 cm⁻¹, and nine tenths below 169, in a spectrum that reaches 423 and whose widest gap runs from 248 to 387. Half is carried by free paths of over 0.91 nm, in modes that hold 0.70% of the heat capacity. Half is carried by phonons that are faster than 1.6 km/s, and half by those that live longer than 0.71 ps. These medians follow whichever modes still carry the heat, so more scattering can raise them.", "By frequency, in steps of 20 cm⁻¹ from zero, the shares of the heat are 8, 33, 9, 10, 8, 7, 8, 5, 4 and 4%, with 4% above 200. By branch, counted from the lowest at each wavevector, the first 6 carry 2, 14, 2, 2, 30 and 2%, and the other 66 together 48%.", "These are the 8 modes with the largest shares of the heat on this mesh of 225 wavevectors, each with its number of equivalent wavevectors, its frequency, speed and lifetime, and their joint share: branch 5 at q = (0, 0, 1/9), ×2, 27 cm⁻¹, 5.0 km/s, 8.9 ps, 15.2%; branch 5 at q = (1/5, 0, 0), ×6, 36 cm⁻¹, 3.8 km/s, 1.2 ps, 5.8%; branch 2 at q = (1/5, 0, 0), ×6, 19 cm⁻¹, 2.2 km/s, 3.3 ps, 5.6%; branch 2 at q = (1/5, 0, 1/9), ×12, 25 cm⁻¹, 2.1 km/s, 2.3 ps, 5.5%; branch 5 at q = (1/5, 0, 1/9), ×12, 43 cm⁻¹, 3.7 km/s, 0.71 ps, 5.2%; branch 11 at q = (1/5, 0, 1/3), ×12, 82 cm⁻¹, 2.8 km/s, 0.89 ps, 2.5%; branch 5 at q = (0, 0, 2/9), ×2, 54 cm⁻¹, 4.7 km/s, 1.6 ps, 2.2%; branch 10 at q = (0, 0, 1/3), ×2, 77 cm⁻¹, 4.0 km/s, 1.8 ps, 1.7%. The modes nearest Γ also stand for the longer waves that the mesh misses, so their shares, and those of the lowest frequencies, depend on the mesh. The four-phonon rates are sampled at random, so the lifetime and share of a mode that is scattered mostly that way can be far off.", "It would be 16% higher without four-phonon scattering, the same with one isotope of each element, and the same by relaxation times, which treat every collision as resisting the flow. Tunnelling between modes gives 75% of it, or 0.38 W/(m K), which is left out of the shares of the heat above. Our own correction for the longest sound waves, which phono3py's mesh samples poorly, gives 3% of the conductivity. In grains of 100 nm, whose walls scatter every phonon, it is 0.50 W/(m K), or 98% as much. That includes 0.38 W/(m K) of tunnelling, which was calculated again with the walls' scattering added to the modes' widths. Of the heat in those grains, tunnelling aside, half is carried below 67 cm⁻¹ and nine tenths below 172, and the lowest three branches carry 18%. With tunnelling, the conductivity within such a grain is 0.47 W/(m K) along a, 0.47 along b and 0.56 along c. Tunnelling isn't calculated again for the mean values without four-phonon scattering and with one isotope of each element, but is held at 0.38 W/(m K).", "By the fitted force constants, the lowest optical mode at Γ is 23 cm⁻¹, moving the atoms mostly perpendicular to c, with 64% of its kinetic energy on Y (59% on Y1) and 36% on Se (35% on Se2); and the lowest mode of the waves that double the cell, at M, is 19 cm⁻¹, moving the atoms mostly perpendicular to c, with 60% of its kinetic energy on Y (54% on Y1) and 39% on Se (36% on Se2). Under 40 cm⁻¹ the fit can be off by tens of cm⁻¹, and can hide a weak instability. A mode can be low because its atoms are heavy, so these shares needn't show which atom is held most loosely.", "At 600 K its phonons are strongly damped. Heat then also shifts their frequencies, which is left out, and can change the value by a third or more.", "A separate calculation of its harmonic spectrum, by frozen waves, found no imaginary mode at its own wavevectors.", "The remaining notes are on the crystal's structure and ground state.", "Without a U, the gap in r²SCAN of a compound with moments on an open d shell can be several times too narrow."]}, "run_times": {"this_property": ["Drawing of randomly displaced supercells: 4 s on 4 vCPUs (AMD EPYC).", "r²SCAN single point, 32 runs (spin-polarised): from 60 s (192 atoms, 1 k-point) to 3.8 min (240 atoms, 2 k-points) on 16 vCPUs (AMD EPYC), summing to 63 min.", "PBEsol+U single point, 2 runs (48 atoms, spin-polarised): 19 s (12 k-points) and 39 s (40 k-points) on 16 vCPUs (AMD EPYC).", "PBEsol+U relaxation (48 atoms, 12 k-points, spin-polarised, 6 steps): 34 s on 16 vCPUs (AMD EPYC).", "PBEsol+U single point with band energies, 3 runs (48 atoms, 40 k-points, spin-polarised): from 2.4 min (bands at 39 k-points) to 3.3 min (bands at 33 k-points) on 16 vCPUs (AMD EPYC), summing to 8.1 min.", "PBEsol+U DFPT permittivity and Born charges with their ground state (48 atoms, 16 k-points, further k-points of its own for the field's response, spin-polarised): 4.1 min on 16 vCPUs (AMD EPYC).", "phono3py and FourPhonon, phonon Boltzmann transport with three-phonon scattering and randomly sampled four-phonon processes, after a fit of force constants to given forces (24 atoms, 225 three-phonon q-points): 2.0 min on 16 vCPUs (AMD EPYC).", "Together these used 21 vCPU-hours."]}}